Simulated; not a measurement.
{"film": "W", "face": "W(110)", "precursor": "W((CH3)3CN)2(N(CH3)2)2", "co_reactants": ["SiH4"], "about": "A calculated cycle of thermal atomic layer deposition (ALD), in growth on one face of the film itself, so it says nothing of nucleation on another material. Its values are calculated, and use a measurement only where they say so. The precursor and the process may never have been tried, and volatility wasn't calculated. * marks an adsorbed species, (g) a gas and (s) a solid. Formulas show which atoms are joined, and no multiple bonds.", "caveat": "In rev-vdW-DF2's tests of this slab with Cl, CO and an adatom, a finer k-mesh than the energies' moved an energy of adsorption by up to 0.04 eV (2.1%), a wider cell (where the site was the same) by 0.010 eV (0.5%), and more held layers by 0.02 eV (0.8%), where the percentages are of those energies' mean size.", "series": ["Thermal ALD on W(110) with SiH4, in which the metal's precursor changes", "Thermal ALD on W(110) from W((CH3)3CN)2(N(CH3)2)2, in which the co-reactant changes", "Thermal ALD from W((CH3)3CN)2(N(CH3)2)2 and SiH4, in which the film or its face changes"], "conditions": "W((CH3)3CN)2(N(CH3)2)2 at 10 Pa for 2 s, then SiH4 at 100 Pa for 10 s, each followed by 5 s in vacuum.", "method": {"slab": "The slab was cut from the crystal at rev-vdW-DF2's lattice (a = 3.172 Å), and is 6.7 Å thick, with its lowest 50% of atoms held.", "dft": "Plane-wave PAW DFT in our DFT code. Each adsorbed fragment and each step was calculated alone on a slab about 11 to 14 Å wide. Learned potentials proposed poses and paths, and rev-vdW-DF2 gave the structures and the adsorbates' harmonic vibrations. r²SCAN+rVV10, optB88-vdW and RPBE are single points on those. optB88-vdW is close kin to rev-vdW-DF2, so their agreement shows little. RPBE has no dispersion, and can leave a molecule unbound on those structures, which acts as a false barrier to its landing, so its kinetics means little for bulky precursors.", "network": "The steps were listed by rule: the loss of each ligand, the scissions of small fragments, chosen transfers of H and of ligands, and the ways to volatile products. A step outside that list may be faster. A metal complex or silane that any of our cycles doses is taken only in the pose in which it lands, even where a step makes it on the face. Some have a form that is lower by 0.2 to about 2 eV, so such a step can be far too slow. A larger ligand breaks down only by the one or two routes that a rough search with the learned potential PET-MAD found easiest, and takes H in one order. That choice matters: for one Ru precursor, adding other cycles' carbon fragments cut the growth 7 to 600 times, and the precursor's own deposition thousands of times.", "rates": "Harmonic transition-state theory, on the adsorbates' own modes less a saddle's lowest, with those under 50 cm⁻¹ raised to that, and ideal gases with their full entropy. There's no tunnelling, and equivalent paths count once. Diffusion and a molecule's landing in its adsorbed state are assumed to have no barrier. An atom joins or leaves a solid, with no barrier, as a bare adatom. On a flat face a lone one usually lies well above the solid, so the last ligand may leave more easily at a real step or island. A metal atom can also do so with one of the face's O, as at a kink, and in a further run with one halogen. Either can give etching, which may or may not be real. Where DFT's layers of a compound film's own elements, or of Al or Zn, gather into islands, atoms also pass straight between those and the solids, which can speed etching as well as growth, though a step's values are a lone adatom's. Other atoms first have to leave theirs.", "simulation": "Our own mean-field rate equations, with 15 sites a nm² and nothing fitted to measurements, ran from the clean face for up to 100 cycles. Residues can go on building up for thousands, so even a growth that isn't marked as still changing may later fall, or stop. By-products never return, one with a metal, Si or B but no C or H leaves no faster than its vapour pressure in that functional allows (where it isn't also a reactant, and the calculated solids and 100 Pa of O2 can make it up; RPBE's is often many powers of ten above the others', and can give false etching), and the face keeps its structure. In a cycle, residues stay on top and block the face, and a solid that their chemical potentials favour is only noted. The precursor was also run by itself, on the steps that all its cycles on this face share, and once more with its metal's carbides, nitrides, oxides and phosphides free to grow and one atomic layer of the film within reach. Any carbon of its own can also become graphite, with no barrier, in a third such run, and in no other. In those three its own O, and its N except on a nitride, are crowded as its other fragments are. No other solid has a surface of its own, so the model can miss the growth of an oxide that ends a real window. The cycles ended sooner only where they repeated exactly, or were very slow to integrate. Any others are marked as still changing if their deposit varied by over 5% plus 0.005 atoms a nm² in the last 30, unless they swing. A swing's mean can depend on the time steps. Si or B that nothing takes up stays adsorbed, so its dose limits itself by assumption. Bare foreign adatoms that are under 1e-20 a site name no solid, unless the face also holds islands of them, or bare carbon chains.", "crowding": "A fragment's binding weakens as in DFT's layers of it, or of one with the same two or more atoms other than H, and steeply beyond the densest, which a small cell can make too sharp for a large ligand. Any other, and NH3, is raised by the layer's spreading pressure times its van der Waals footprint, and if it's volatile by at most its binding. Any attraction in DFT's layers is left out, unless single atoms gather into islands. A gas with a calculated vapour pressure counts as volatile above 1e-4 Pa, a sharp switch that can itself start or stop the growth. Only this cycle's own layers lend their curves, so another cycle on this face may crowd the same fragment differently. A molecule that may lie on top of the layer takes almost no room, so one that evaporates slowly can pile up past a layer. A metal complex's saddle is raised as its reactants are, and any other by the mean of its two sides. There are no hydrogen bonds between unlike species, so NH3 and H2O are hindered too much. In 5678 of our rev-vdW-DF2 calculations of a fragment or a saddle in a layer of another, made after this rule was chosen, the mean rise was 0.52 eV, and 0.80 eV by this rule, whose mean error was 0.50 eV (77% of the rises' mean size). 40% of those layers were of O, CO, Cl or F, and 75% on pure metals. A full layer can jam, since a step's products need their whole size in it, which can give a false lack of growth. Growth can be very sensitive to those sizes: making one residue 7% smaller cut one cycle's a hundredfold, and giving fragments that differ only in H their own sizes, in place of one, moved some onsets by over 200 K, in several functionals alike. The model also assumes that H crowds only H, that bare metal atoms crowd only each other, that a co-reactant's own O, N, halogen, Si, B, Al or Zn species crowd only each other (but for O beside a halide or oxide precursor), and that all the rest crowd each other. In DFT's layers those groups do crowd each other. The assumption stands in for a real layer's defects and for reactions on top of it, so the groups' amounts can add up to more than a real face holds. One further run has a single group. Where a layer was calculated in two cells, and its lone fragment binds more strongly in the wider one than in the narrower, that gain is left out, as is any smaller repulsion."}, "checks_against_measurements": ["This model missed our pass mark against published processes (70% of each outcome right, and temperatures within 50 K, better than guessing their median and 75% in order). So did an earlier version, whose cases guided its changes. It ran at its own doses, on flat faces, and is fitted to no case, but wasn't built blind to any. Growth counted, self-limited or not, at any temperature that the paper tried, unless one foreign solid stayed favoured. The figures are rev-vdW-DF2's. Its new cases are too few for a pass. Of 6 processes that grew the metal, it grew it in 3, but all of those are just old cases with one more dose. In 6 that grew an oxide or a nitride, it grew no metal, but nothing else either. For 7 precursors, its temperatures of decomposition were a mean 219 K from the published ones (42% of the absolute temperature; +162 K with its sign), or 120 K (23%; +40 K) if their carbon can become graphite, against 85 K for guessing their median. Many of the published ones are only upper bounds, and one is disputed. On the old cases, which are no test of the changes, it grew the metal in 19 of the 24 that did (RPBE in 4, and rev-vdW-DF2 in 2 if every adsorbate crowds every other), and wrongly in 3 of the 11 that didn't. It was off by 78 K (16%; +58 K) in 18 lowest reported temperatures of growth, against 47 K for guessing, and by 267 K (50%; +255 K) in 8 of decomposition, or 126 K (24%; +37 K) with graphite, against 86 K. Temperatures outside 50 to 650 °C count as those ends, and without graphite 9 of the 15 precursors didn't decompose below 650 °C. Most of the processes that grew the metal burn the ligands of Ru, Rh or Ir, and none confirms the model's growth from a chloride, or of a silicide or an aluminide.", "The model also missed our pass mark on published processes for Co, Cu, Ni, Pt, W and four nitrides, with no silicide or aluminide among them. They were listed beforehand, but the model was then changed after runs on closely related cycles, and a few weren't calculated. In rev-vdW-DF2 it grew the metal in 13 of 15 that did (7 if every adsorbate crowds every other, and 4 in RPBE), though two of those were only a Cu precursor's own decomposition. The count stayed at 13 until more of nitrogen's steps were added, which made it 14, but that came after these results had been seen, so the gain is no test. It grew the metal in just 2 of 12 more that had been set aside as poorer tests. It grew a conducting nitride in 2 of 10 that did, and only from 450 °C. Of 28 that gave an oxide, another nitride or nothing, it wrongly grew the conductor in 11 (4 with that crowding), and nothing in 14. With O₂ or O₃ as the only co-reactant, all 12 processes of Co, Cu, Ni and W really gave oxides, but it gave the metal in 7. It was off by a mean 122 K (23% of the absolute temperature; +89 K with its sign) in 11 lowest reported temperatures of growth, most of all on the nitrides, against 79 K for guessing their median. In 11 temperatures of decomposition, many only bounds and none on Cu or Ni, it was off by 264 K (51%; +264 K), or 135 K (26%; +84 K) with graphite, against 66 K. Those figures count as 650 °C the 2 that didn't grow below that, and the 7 that didn't decompose (1 with graphite).", "Against the tabulated enthalpies of 26 whole reactions of 12 precursors (halides, carbonyls and RuO₄), for each molecule of precursor, the mean absolute error was 1.57 eV (47% of the mean size) in rev-vdW-DF2, 1.59 (47%) in r²SCAN+rVV10, 1.94 (57%) in optB88-vdW and 1.76 (52%) in RPBE. Every one was too far uphill in every method, so the methods' spread doesn't show this error. VASP repeated three of them in all but RPBE, and was a further 0.05 to 0.36 eV uphill (2% to 13% of the error). In rev-vdW-DF2, 93 differences between them of over 0.3 eV (5.1 on average) were 15% off, and 95% had the right sign. So rev-vdW-DF2 missed our pass mark (0.5 eV and 15%). For 3 that burn two precursors' ligands, the mean absolute error was 5.53 eV (8.9% of the mean size) in rev-vdW-DF2, 4.46 (7.1%) in r²SCAN+rVV10, 5.67 (9.1%) in optB88-vdW and 4.88 (7.8%) in RPBE. So rev-vdW-DF2 missed our pass mark (the same).", "Against 15 barriers of small molecules on Ru, Rh, Ir and NiAl, derived from measurements (three are those of functionals that match molecular beams, one of them RPBE), the mean absolute error was 0.41 eV (46% of the mean size) in rev-vdW-DF2, 0.50 (55%) in r²SCAN+rVV10, 0.35 (39%) in optB88-vdW and 0.16 (18%) in RPBE. On average rev-vdW-DF2 put the 7 from the gas 0.56 eV (77%) too low, the 5 splittings on the surface 0.29 eV (31%) too low and the 3 recombinations 0.28 eV (22%) too high. In rev-vdW-DF2, 29 differences between them of over 0.2 eV (0.87 on average) were 58% off, and 86% had the right sign. So rev-vdW-DF2 missed our pass mark (0.2 eV and 25%, with differences under 50% off and 85% right in sign). RPBE met it. Trends between faces are barely tested. No measured case had a halogen, a precursor or a large ligand, or was on Mo or a silicide.", "Against 9 binding energies of H, O and small molecules on Ru, Rh and Ir, derived from measurements, the mean absolute error was 0.33 eV (29% of the mean size) in rev-vdW-DF2, 0.49 (43%) in r²SCAN+rVV10, 0.33 (29%) in optB88-vdW and 0.29 (25%) in RPBE. In rev-vdW-DF2, all of them were too strong. RPBE's error is mostly that of NH₃ and two alkanes, which it binds too weakly or not at all. In rev-vdW-DF2, 7 differences between them of over 0.2 eV (0.61 on average) were 25% off, and 100% had the right sign. So rev-vdW-DF2 missed our pass mark (0.2 eV and 25%, with differences under 50% off and 85% right in sign). Trends between faces are barely tested. No measured case had a halogen, a precursor or a large ligand, or was on Mo or a compound."], "this_network": {"fragments": 84, "steps": {"with a saddle": 120, "with no saddle on their lowest proposed path": 3, "with an estimated top": 2}, "layers": 16}, "how_steps_are_given": "Each functional's list is the reaction energy and the barrier (electronic, in eV), and log10 of the rate constant per second at 200, 300 and 400 °C. All are for the bare face, and count from reactants that lie apart, so crowding changes them. A rate is the constant times each reactant's coverage, and a landing's is for one site at its dose's pressure. The bonds and the prefactor are rev-vdW-DF2's, and the prefactor goes with the electronic barrier at 300 °C. The lists of fastest steps rank only scissions, chosen transfers and desorption, and not additions or most other reverse steps, which may be faster.", "cycle": {"simulation": "rev-vdW-DF2's at 400 °C", "outcome": "no growth of W, with solid Si favoured", "route": "A closed route for one unit of film, which doesn't run at any useful rate. It's pieced together from the commonest steps in any of that simulation's cycles, with a preference for taking up a co-reactant and for ordinary by-products. On balance this route takes up no SiH4.", "net": {"reaction": "W((CH3)3CN)2(N(CH3)2)2(g) → W(s) + 2 CH3C(CH2)CH3(g) + 2 CH3NCH2(g) + 2 H2(g) + N2(g)", "electronic energy, and free energy at 200, 300 and 400 °C with each gas at 1 bar, in eV": {"rev-vdW-DF2": [4.38, -0.66, -1.54, -2.44], "r²SCAN+rVV10": [4.77, -0.27, -1.16, -2.05], "optB88-vdW": [4.5, -0.54, -1.43, -2.32], "RPBE": [2.99, -2.05, -2.93, -3.83]}, "agreement": "The functionals agree on the sign at 300 °C, where they differ by up to 1.77 eV, or 100% of its mean size.", "by_other_methods": {"about": "Enthalpy at 298 K, partly from measurement. The gases and the solid's free atoms are in each method, in Gaussians, with rev-vdW-DF2's vibrations. The atoms condense by their elements' measured enthalpies of sublimation (CRC Handbook, 2000), and a compound forms from its elements in rev-vdW-DF2. It has no spin–orbit coupling, whose lowering of a heavy atom would put deposition further downhill. No rate or simulation uses it. Against the tabulated enthalpies of 12 reductions of gaseous halides and oxides by H₂, the mean absolute error was 0.46 eV (20% of the mean size) in ωB97M-V, 0.55 (23%) in ωB97M(2) and 0.35 (15%) in CCSD(T). So ωB97M-V missed our pass mark (0.5 eV and 15%). On the 26 reactions by which the slabs' methods were checked, the mean absolute error was 0.72 eV (21% of the mean size) in ωB97M-V, 0.85 (25%) in ωB97M(2) and 0.32 (9.4%) in CCSD(T). On the 3 that burn ligands, the mean absolute error was 1.68 eV (2.7% of the mean size) in ωB97M-V, 1.68 (2.7%) in ωB97M(2) and 0.32 (2.1%) in CCSD(T) (on the 1 that gave a value). No scored case had Rh or Ir.", "enthalpy_at_25_°C_eV": {"ωB97M-V": 2.82, "ωB97M(2)": 3.81}}}, "doses": [{"dose": "W((CH3)3CN)2(N(CH3)2)2", "sum": "W((CH3)3CN)2(N(CH3)2)2(g) → W(s) + 2 CH3C(CH2)CH3(g) + 2 CH3NCH2(g) + 2 H2(g) + 2 N*", "steps": [{"step": "W((CH3)3CN)2(N(CH3)2)2(g) → W((CH3)3CN)2(N(CH3)2)2*", "rev-vdW-DF2": [-4.58, 0.0, 3.6, 3.6, 3.5], "r²SCAN+rVV10": [-5.2, 0.0, 3.6, 3.6, 3.5], "optB88-vdW": [-4.61, 0.0, 3.6, 3.6, 3.5], "RPBE": [-0.61, 0.0, -0.2, -1.4, -2.1]}, {"step": "W((CH3)3CN)2(N(CH3)2)2* → W((CH3)3CN)2(N(CH3)2)* + N(CH3)2*", "rev-vdW-DF2": [-0.97, 0.19, 12.0, 12.3, 12.5], "r²SCAN+rVV10": [-1.11, 0.18, 12.1, 12.4, 12.6], "optB88-vdW": [-0.86, 0.2, 11.9, 12.2, 12.5], "RPBE": [-1.41, 0.0, 13.0, 13.1, 13.1], "bonds_at_the_saddle": "W–N 3.57 Å", "log10_prefactor": 14.0}, {"step": "W((CH3)3CN)2(N(CH3)2)* → W((CH3)3CN)2* + N(CH3)2*", "rev-vdW-DF2": [-0.44, 0.96, 2.8, 4.5, 5.7], "r²SCAN+rVV10": [-0.4, 1.01, 2.3, 4.1, 5.3], "optB88-vdW": [-0.46, 1.0, 2.4, 4.1, 5.4], "RPBE": [-0.55, 1.39, -1.8, 0.7, 2.5], "bonds_at_the_saddle": "W–N 2.59 Å", "log10_prefactor": 12.9}, {"step": "W((CH3)3CN)2* → W(CH3C(CH2)(CH3)N)((CH3)3CN)* + H*", "rev-vdW-DF2": [-0.76, 0.68, 6.2, 7.1, 7.8], "r²SCAN+rVV10": [-1.08, 0.5, 8.2, 8.8, 9.2], "optB88-vdW": [-0.46, 0.98, 3.1, 4.5, 5.6], "RPBE": [0.06, 1.5, -2.4, 0.0, 1.7], "bonds_at_the_saddle": "C–H 1.41 Å", "log10_prefactor": 13.2}, {"step": "W(CH3C(CH2)(CH3)N)((CH3)3CN)* → W((CH3)3CN)* + CH3C(CH2)(CH3)N*", "rev-vdW-DF2": [-0.15, 0.86, 5.2, 6.9, 8.0], "r²SCAN+rVV10": [-0.23, 1.01, 3.6, 5.5, 6.9], "optB88-vdW": [-0.17, 0.74, 6.5, 7.9, 8.9], "RPBE": [-0.37, 0.4, 10.2, 10.9, 11.5], "bonds_at_the_saddle": "W–C 3.19 Å", "log10_prefactor": 14.5}, {"step": "W((CH3)3CN)* → W(CH3C(CH2)(CH3)N)* + H*", "rev-vdW-DF2": [-0.2, 0.68, 6.5, 7.6, 8.3], "r²SCAN+rVV10": [-0.3, 0.7, 6.3, 7.4, 8.2], "optB88-vdW": [-0.15, 0.75, 5.8, 7.0, 7.8], "RPBE": [-0.17, 0.72, 6.1, 7.2, 8.0], "bonds_at_the_saddle": "C–H 1.49 Å", "log10_prefactor": 13.5}, {"step": "W(CH3C(CH2)(CH3)N)* → W* + CH3C(CH2)(CH3)N*", "rev-vdW-DF2": [-0.29, 0.15, 11.0, 11.3, 11.5], "r²SCAN+rVV10": [-0.36, 0.14, 11.1, 11.4, 11.6], "optB88-vdW": [-0.22, 0.16, 10.8, 11.1, 11.4], "RPBE": [-0.25, 0.21, 10.4, 10.8, 11.0], "bonds_at_the_saddle": "W–C 2.58 Å", "log10_prefactor": 12.6}, {"step": "CH3C(CH2)(CH3)N* → CH3C(CH2)CH3* + N*", "times": "2", "rev-vdW-DF2": [-0.45, 0.71, 6.4, 7.6, 8.5], "r²SCAN+rVV10": [-0.59, 0.73, 6.2, 7.4, 8.3], "optB88-vdW": [-0.42, 0.72, 6.3, 7.5, 8.4], "RPBE": [-0.45, 0.74, 6.0, 7.3, 8.2], "bonds_at_the_saddle": "C–N 1.98 Å", "log10_prefactor": 13.9}, {"step": "CH3C(CH2)CH3* → CH3C(CH2)CH3(g)", "times": "2", "rev-vdW-DF2": [1.7, 1.7, -0.6, 2.6, 4.9], "r²SCAN+rVV10": [2.02, 2.02, -3.9, -0.1, 2.5], "optB88-vdW": [1.58, 1.58, 0.7, 3.7, 5.8], "RPBE": [0.5, 0.5, 12.2, 13.1, 13.1], "log10_prefactor": 17.6}, {"step": "N(CH3)2* → CH3NCH2* + H*", "times": "2", "rev-vdW-DF2": [-0.93, 0.49, 8.7, 9.4, 9.9], "r²SCAN+rVV10": [-1.16, 0.49, 8.6, 9.3, 9.8], "optB88-vdW": [-0.8, 0.57, 7.8, 8.7, 9.3], "RPBE": [-0.86, 0.54, 8.1, 8.9, 9.5], "bonds_at_the_saddle": "C–H 1.47 Å", "log10_prefactor": 13.7}, {"step": "CH3NCH2* → CH3NCH2(g)", "times": "2", "rev-vdW-DF2": [2.82, 2.82, -11.9, -6.8, -3.1], "r²SCAN+rVV10": [3.19, 3.19, -15.8, -9.9, -5.9], "optB88-vdW": [2.71, 2.71, -10.7, -5.8, -2.3], "RPBE": [1.78, 1.78, -0.8, 2.4, 4.7], "log10_prefactor": 18.1}, {"step": "2 H* → H2*", "times": "2", "rev-vdW-DF2": [1.03, 1.07, 2.5, 4.6, 6.0], "r²SCAN+rVV10": [1.21, 1.23, 0.6, 3.0, 4.8], "optB88-vdW": [1.0, 1.05, 2.8, 4.7, 6.1], "RPBE": [1.01, 1.06, 2.7, 4.7, 6.1], "bonds_at_the_saddle": "H–H 1.05 Å", "log10_prefactor": 14.0}, {"step": "H2* → H2(g)", "times": "2", "rev-vdW-DF2": [0.43, 0.43, 10.3, 11.0, 11.5], "r²SCAN+rVV10": [0.58, 0.58, 8.8, 9.7, 10.4], "optB88-vdW": [0.37, 0.37, 11.0, 11.5, 11.9], "RPBE": [0.25, 0.25, 12.2, 12.6, 12.8], "log10_prefactor": 14.8}, {"step": "W* → W(s)", "reaction_energy_eV": {"rev-vdW-DF2": -1.3, "r²SCAN+rVV10": -1.36, "optB88-vdW": -1.22, "RPBE": -1.2}}]}, {"dose": "SiH4", "sum": "2 N* → N2(g)", "steps": [{"step": "2 N* → N2*", "rev-vdW-DF2": [2.17, 2.52, -13.3, -8.6, -5.3], "r²SCAN+rVV10": [2.31, 2.74, -15.6, -10.6, -7.0], "optB88-vdW": [2.24, 2.54, -13.4, -8.8, -5.5], "RPBE": [2.15, 2.49, -12.9, -8.3, -5.1], "bonds_at_the_saddle": "N–N 1.79 Å", "log10_prefactor": 13.5}, {"step": "N2* → N2(g)", "rev-vdW-DF2": [1.7, 1.7, -1.6, 1.5, 3.6], "r²SCAN+rVV10": [2.02, 2.02, -5.1, -1.4, 1.2], "optB88-vdW": [1.55, 1.55, 0.0, 2.8, 4.8], "RPBE": [0.9, 0.9, 6.9, 8.5, 9.7], "log10_prefactor": 16.4}]}]}, "competing_reactions": {"fastest_steps_of_each_reactant_and_ligand": {"W((CH3)3CN)2(N(CH3)2)2*": [{"step": "W((CH3)3CN)2(N(CH3)2)2* → W((CH3)3CN)2(N(CH3)2)* + N(CH3)2*", "values": "as above"}, {"step": "W((CH3)3CN)2(N(CH3)2)2* → W(CH3C(CH2)(CH3)N)((CH3)3CN)(N(CH3)2)2* + H*", "rev-vdW-DF2": [-0.68, 0.55, 8.5, 9.3, 9.8], "r²SCAN+rVV10": [-0.81, 0.58, 8.1, 9.0, 9.6], "optB88-vdW": [-0.56, 0.64, 7.5, 8.5, 9.2], "RPBE": [-0.55, 0.68, 7.1, 8.2, 8.9], "bonds_at_the_saddle": "C–H 1.51 Å", "log10_prefactor": 14.1}, {"step": "W((CH3)3CN)2(N(CH3)2)2* → W((CH3)3CN)2(CH3NCH2)(N(CH3)2)* + H*", "rev-vdW-DF2": [-1.07, 0.54, 8.3, 9.1, 9.7], "r²SCAN+rVV10": [-1.29, 0.51, 8.5, 9.3, 9.8], "optB88-vdW": [-0.92, 0.7, 6.6, 7.7, 8.5], "RPBE": [-1.03, 0.88, 4.7, 6.1, 7.1], "bonds_at_the_saddle": "C–H 1.54 Å", "log10_prefactor": 13.8}, {"step": "W((CH3)3CN)2(N(CH3)2)2* → W((CH3)3CN)2(N(CH3)2)2(g)", "rev-vdW-DF2": [4.58, 4.58, -25.4, -16.9, -10.9], "r²SCAN+rVV10": [5.2, 5.2, -32.0, -22.3, -15.5], "optB88-vdW": [4.61, 4.61, -25.8, -17.2, -11.1], "RPBE": [0.61, 0.61, 13.0, 13.1, 13.1], "log10_prefactor": 23.4}], "SiH4*": [{"step": "SiH4* → SiH3* + H*", "rev-vdW-DF2": [-0.36, 0.02, 12.9, 12.9, 12.9], "r²SCAN+rVV10": [-0.41, 0.02, 12.8, 12.9, 12.9], "optB88-vdW": [-0.35, 0.02, 12.8, 12.9, 12.9], "RPBE": [-0.36, 0.03, 12.8, 12.8, 12.8], "bonds_at_the_saddle": "Si–H 1.94 Å", "log10_prefactor": 13.1}, {"step": "SiH4* → SiH4(g)", "rev-vdW-DF2": [2.69, 2.69, -12.5, -7.5, -4.1], "r²SCAN+rVV10": [3.17, 3.17, -17.6, -11.8, -7.7], "optB88-vdW": [2.46, 2.46, -10.0, -5.5, -2.3], "RPBE": [2.1, 2.1, -6.2, -2.3, 0.3], "log10_prefactor": 16.1}], "(CH3)3CN*": [{"step": "(CH3)3CN* → CH3C(CH2)(CH3)N* + H*", "rev-vdW-DF2": [-0.32, 0.85, 5.2, 6.5, 7.4], "r²SCAN+rVV10": [-0.48, 0.87, 5.0, 6.4, 7.3], "optB88-vdW": [-0.18, 0.95, 4.1, 5.6, 6.7], "RPBE": [-0.12, 0.98, 3.8, 5.3, 6.4], "bonds_at_the_saddle": "C–H 1.56 Å", "log10_prefactor": 14.0}], "N(CH3)2*": [{"step": "N(CH3)2* → CH3NCH2* + H*", "values": "as above"}]}, "the_precursor_alone": {"about": "One dose and purge of the precursor on the clean face at 400 °C, in rev-vdW-DF2's simulation.", "gases_given_off_less_taken_up_per_nm2": {"H2(g)": 11, "W((CH3)3CN)2(N(CH3)2)2(g)": -0.76, "N2(g)": 0.04, "CH3C(CH2)CH3(g)": 0.0084}, "left_on_each_nm2": {"C2*": 4.5, "N*": 2.9, "C*": 0.061}, "one_of_its_routes": "W((CH3)3CN)2(N(CH3)2)2(g) → W(s) + 15 H2(g) + 6 C2* + 4 N*", "steps": [{"step": "W((CH3)3CN)2(N(CH3)2)2(g) → W((CH3)3CN)2(N(CH3)2)2*", "values": "as above"}, {"step": "W((CH3)3CN)2(N(CH3)2)2* → W((CH3)3CN)2(N(CH3)2)* + N(CH3)2*", "values": "as above"}, {"step": "W((CH3)3CN)2(N(CH3)2)* → W((CH3)3CN)2* + N(CH3)2*", "values": "as above"}, {"step": "W((CH3)3CN)2* → W(CH3C(CH2)(CH3)N)((CH3)3CN)* + H*", "values": "as above"}, {"step": "W(CH3C(CH2)(CH3)N)((CH3)3CN)* → W((CH3)3CN)* + CH3C(CH2)(CH3)N*", "values": "as above"}, {"step": "W((CH3)3CN)* → W(CH3C(CH2)(CH3)N)* + H*", "values": "as above"}, {"step": "W(CH3C(CH2)(CH3)N)* → W* + CH3C(CH2)(CH3)N*", "values": "as above"}, {"step": "CH3C(CH2)(CH3)N* → CH3C(CH3)N* + CH2*", "times": "2", "rev-vdW-DF2": [-0.38, 0.55, 8.2, 9.2, 9.8], "r²SCAN+rVV10": [-0.45, 0.53, 8.4, 9.3, 9.9], "optB88-vdW": [-0.34, 0.59, 7.8, 8.8, 9.5], "RPBE": [-0.37, 0.59, 7.7, 8.7, 9.5], "bonds_at_the_saddle": "C–C 2.09 Å", "log10_prefactor": 14.0}, {"step": "CH3C(CH3)N* → CH3C(CH2)N* + H*", "times": "2", "rev-vdW-DF2": [-0.7, 0.57, 8.0, 8.9, 9.5], "r²SCAN+rVV10": [-0.9, 0.59, 7.8, 8.7, 9.3], "optB88-vdW": [-0.58, 0.65, 7.2, 8.2, 8.9], "RPBE": [-0.59, 0.64, 7.3, 8.3, 9.0], "bonds_at_the_saddle": "C–H 1.54 Å", "log10_prefactor": 13.9}, {"step": "CH3C(CH2)N* → CH3C(CH)N* + H*", "times": "2", "rev-vdW-DF2": [-0.54, 0.35, 10.4, 10.9, 11.2], "r²SCAN+rVV10": [-0.64, 0.35, 10.4, 10.9, 11.3], "optB88-vdW": [-0.54, 0.39, 10.0, 10.6, 11.0], "RPBE": [-0.55, 0.37, 10.2, 10.7, 11.1], "bonds_at_the_saddle": "C–H 1.53 Å", "log10_prefactor": 14.0}, {"step": "CH3C(CH)N* → CH3CN* + CH*", "times": "2", "rev-vdW-DF2": [-0.93, 0.64, 7.1, 8.2, 8.9], "r²SCAN+rVV10": [-1.23, 0.55, 8.1, 9.0, 9.6], "optB88-vdW": [-0.84, 0.73, 6.1, 7.3, 8.2], "RPBE": [-0.96, 0.71, 6.3, 7.6, 8.4], "bonds_at_the_saddle": "C–C 1.91 Å", "log10_prefactor": 13.8}, {"step": "N(CH3)2* → CH3NCH2* + H*", "times": "2", "values": "as above"}, {"step": "CH3NCH2* → CH3NCH* + H*", "times": "2", "rev-vdW-DF2": [-0.7, 0.27, 11.2, 11.6, 11.9], "r²SCAN+rVV10": [-0.89, 0.28, 11.1, 11.5, 11.8], "optB88-vdW": [-0.64, 0.3, 11.0, 11.4, 11.7], "RPBE": [-0.67, 0.29, 11.0, 11.4, 11.7], "bonds_at_the_saddle": "C–H 1.63 Å", "log10_prefactor": 14.0}, {"step": "CH3NCH* → CH3N* + CH*", "times": "2", "rev-vdW-DF2": [-1.26, 0.59, 7.2, 8.2, 8.9], "r²SCAN+rVV10": [-1.36, 0.69, 6.2, 7.4, 8.2], "optB88-vdW": [-1.29, 0.53, 7.8, 8.7, 9.4], "RPBE": [-1.3, 0.57, 7.4, 8.4, 9.1], "bonds_at_the_saddle": "C–N 2.00 Å", "log10_prefactor": 13.4}, {"step": "CH3CN* → CH2CN* + H*", "times": "2", "rev-vdW-DF2": [0.31, 0.92, 4.6, 6.1, 7.1], "r²SCAN+rVV10": [0.25, 0.96, 4.1, 5.7, 6.8], "optB88-vdW": [0.38, 1.0, 3.7, 5.4, 6.5], "RPBE": [0.41, 1.05, 3.2, 4.9, 6.1], "bonds_at_the_saddle": "C–H 1.59 Å", "log10_prefactor": 14.1}, {"step": "CH2CN* → CHCN* + H*", "times": "2", "rev-vdW-DF2": [-0.27, 0.78, 6.0, 7.2, 8.1], "r²SCAN+rVV10": [-0.45, 0.71, 6.8, 7.9, 8.6], "optB88-vdW": [-0.16, 0.89, 4.8, 6.2, 7.2], "RPBE": [-0.13, 0.92, 4.5, 6.0, 7.0], "bonds_at_the_saddle": "C–H 1.43 Å", "log10_prefactor": 14.1}, {"step": "CHCN* → CN* + CH*", "times": "2", "rev-vdW-DF2": [-1.27, 0.35, 9.8, 10.4, 10.8], "r²SCAN+rVV10": [-1.48, 0.36, 9.7, 10.3, 10.8], "optB88-vdW": [-1.31, 0.33, 10.0, 10.6, 11.0], "RPBE": [-1.34, 0.35, 9.8, 10.4, 10.8], "bonds_at_the_saddle": "C–C 1.94 Å", "log10_prefactor": 13.5}, {"step": "CH3N* → CH2N* + H*", "times": "2", "rev-vdW-DF2": [-0.19, 0.52, 8.1, 8.8, 9.3], "r²SCAN+rVV10": [-0.3, 0.49, 8.4, 9.1, 9.6], "optB88-vdW": [-0.13, 0.6, 7.2, 8.1, 8.7], "RPBE": [-0.11, 0.62, 7.0, 7.9, 8.6], "bonds_at_the_saddle": "C–H 1.56 Å", "log10_prefactor": 13.4}, {"step": "CH2N* → HCN* + H*", "times": "2", "rev-vdW-DF2": [-0.84, 0.38, 10.5, 10.9, 11.3], "r²SCAN+rVV10": [-1.12, 0.27, 11.6, 11.9, 12.1], "optB88-vdW": [-0.72, 0.49, 9.3, 10.0, 10.5], "RPBE": [-0.79, 0.45, 9.7, 10.3, 10.7], "bonds_at_the_saddle": "C–H 1.45 Å", "log10_prefactor": 14.3}, {"step": "HCN* → CH* + N*", "times": "2", "rev-vdW-DF2": [-0.8, 0.97, 3.3, 5.0, 6.3], "r²SCAN+rVV10": [-0.92, 1.04, 2.6, 4.5, 5.8], "optB88-vdW": [-0.84, 0.92, 3.9, 5.5, 6.7], "RPBE": [-0.83, 0.98, 3.2, 5.0, 6.2], "bonds_at_the_saddle": "C–N 2.00 Å", "log10_prefactor": 13.6}, {"step": "CN* → C* + N*", "times": "2", "rev-vdW-DF2": [-0.63, 1.5, -2.3, 0.4, 2.3], "r²SCAN+rVV10": [-0.75, 1.57, -3.1, -0.3, 1.8], "optB88-vdW": [-0.63, 1.48, -2.1, 0.6, 2.5], "RPBE": [-0.54, 1.49, -2.2, 0.5, 2.4], "bonds_at_the_saddle": "C–N 1.85 Å", "log10_prefactor": 13.6}, {"step": "CH2* → CH* + H*", "times": "2", "rev-vdW-DF2": [-0.88, 0.18, 11.9, 12.1, 12.2], "r²SCAN+rVV10": [-1.08, 0.09, 12.8, 12.9, 12.9], "optB88-vdW": [-0.86, 0.22, 11.4, 11.7, 11.9], "RPBE": [-0.92, 0.15, 12.2, 12.3, 12.5], "bonds_at_the_saddle": "C–H 1.46 Å", "log10_prefactor": 13.7}, {"step": "CH* → C* + H*", "times": "10", "rev-vdW-DF2": [0.11, 1.28, 0.6, 2.8, 4.4], "r²SCAN+rVV10": [0.01, 1.27, 0.7, 2.9, 4.4], "optB88-vdW": [0.17, 1.33, 0.1, 2.3, 4.0], "RPBE": [0.25, 1.32, 0.2, 2.5, 4.1], "bonds_at_the_saddle": "C–H 1.58 Å", "log10_prefactor": 14.1}, {"step": "2 C* → C2*", "times": "6", "rev-vdW-DF2": [-0.17, 1.71, -4.8, -1.7, 0.5], "r²SCAN+rVV10": [-0.07, 1.87, -6.5, -3.1, -0.7], "optB88-vdW": [-0.24, 1.65, -4.1, -1.1, 1.0], "RPBE": [-0.37, 1.5, -2.5, 0.2, 2.2], "bonds_at_the_saddle": "C–C 2.04 Å", "log10_prefactor": 13.4}, {"step": "2 H* → H2*", "times": "15", "values": "as above"}, {"step": "H2* → H2(g)", "times": "15", "values": "as above"}, {"step": "W* → W(s)", "values": "as above"}]}, "by_thermodynamics": {"about": "Each reactant's most favourable overall reaction by itself or with the film, whatever its rate, among the calculated solids and this network's gases, by rev-vdW-DF2's free energy at 300 °C.", "W((CH3)3CN)2(N(CH3)2)2": {"reaction": "19 W(s) + W((CH3)3CN)2(N(CH3)2)2(g) → 4 W2N(s) + 12 WC(s) + 15 H2(g)", "electronic energy, and free energy at 200, 300 and 400 °C with each gas at 1 bar, in eV": {"rev-vdW-DF2": [-3.32, -14.01, -15.5, -17.01], "r²SCAN+rVV10": [-1.7, -12.39, -13.88, -15.39], "optB88-vdW": [-2.78, -13.46, -14.96, -16.47], "RPBE": [2.72, -7.97, -9.46, -10.97]}, "agreement": "The functionals agree on the sign at 300 °C, where they differ by up to 6.04 eV, or 45% of its mean size."}, "SiH4": {"reaction": "1/2 W(s) + SiH4(g) → 1/2 WSi2(s) + 2 H2(g)", "electronic energy, and free energy at 200, 300 and 400 °C with each gas at 1 bar, in eV": {"rev-vdW-DF2": [-0.68, -1.17, -1.27, -1.36], "r²SCAN+rVV10": [-0.68, -1.17, -1.26, -1.36], "optB88-vdW": [-0.47, -0.96, -1.05, -1.15], "RPBE": [-0.46, -0.96, -1.05, -1.15]}, "agreement": "The functionals agree on the sign at 300 °C, where they differ by up to 0.22 eV, or 19% of its mean size."}}, "decomposition_in_the_gas": {"method": "Single points in Gaussian bases in our DFT code, on PBE0-D3(BJ) structures, for the single steps that a search with the learned potential OrbMol-v2 found likeliest. Saddles have transition-state theory's rates, and bonds that break without one a ceiling, from rejoining at every collision. The rates are for 10 Pa of the vapour in 100 Pa of N2, and are forward ones alone, so less is lost where the products rejoin. Surfaces, chains and routes of several steps aren't counted, and can be far faster. Against 5 measured rates of silanes' and aluminium alkyls' eliminations at high pressure, the rates were off by a mean factor of 18.1 in ωB97M-V, 19.8 in PBE0-D3(BJ) and 86.0 in r²SCAN-D4. As free-energy barriers, in ωB97M-V, 8 differences between them of over 0.2 eV (0.68 on average) were 29% off, and 100% had the right sign. So ωB97M-V missed our pass mark (tenfold, with differences under 50% off and 85% right in sign). No transition metal's rate was checked, nor the slowing at low pressure. These rates aren't in the simulation.", "W((CH3)3CN)2(N(CH3)2)2": {"fastest_at_400_°C": "W((CH3)3CN)2(N(CH3)2)2 → W((CH3)3CN)2(CH3NCH2) + HN(CH3)2", "log10 of the calculated channels' forward rate per second at 200, 300 and 400 °C": {"ωB97M-V": [-10.3, -5.3, -1.9], "PBE0-D3(BJ)": [-10.3, -5.1, -1.4], "r²SCAN-D4": [-8.5, -3.5, -0.1], "ωB97M(2)": [-10.2, -5.3, -1.8]}}, "SiH4": {"fastest_at_400_°C": "SiH4 → SiH2 + H2", "doubts": ["This molecule is one of the check's. At 837 °C and high pressure, ωB97M-V's rate for single molecules is 7.4 times too slow."], "log10 of the calculated channels' forward rate per second at 200, 300 and 400 °C": {"ωB97M-V": [-13.9, -9.4, -6.3], "PBE0-D3(BJ)": [-14.8, -10.2, -6.9], "r²SCAN-D4": [-15.2, -10.5, -7.2], "ωB97M(2)": [-14.9, -10.2, -7.0], "CCSD(T)": [-14.4, -9.8, -6.7]}}}}, "simulated_growth": {"about": "Simulated every 25 °C. Growth is the metal's atoms a nm² in the last cycle, and counts from 0.15. It's unlimited, as in chemical vapour deposition, if it's over 30 or if a dose of the precursor by itself still deposits over a quarter as much after 200 to 1,900 s of it, on the shared steps, which lack any traps or routes that this cycle's add. That deposit may then still be changing, by tenfold or more. What one reactant deposits otherwise is named at about that share, and etching is a net loss of the metal. Such rates assume an endless supply of gas. Self-limited growth needn't be saturated, since the cycle may clear the residues that stop a reactant by itself. A window is where growth is self-limited, the metal's share of the deposit is within 9 at.% of the film's, the precursor doesn't go on depositing with its residues, and no foreign solid is named. One is named only if it's favoured at the end of every dose (in unlimited growth, of the precursor's), among the elements and the incomplete set of compounds, nearly all binary, that were calculated. The face also has to hold over one atom a nm² of each of its foreign elements, even if only in whole ligands, so a solid may be favoured within a window too. Of several, the one that gains most for each of its atoms is named, though another may be more stable. All four functionals put every checked deposition from a halide, a carbonyl or RuO4 too far uphill, by about half of its enthalpy's mean size, so a lack of growth, or etching, may be false even where they agree.", "doubt": "The precursor's carbon has no sink in the model's main runs, so any that stays shuts the face, and limits the growth by assumption. A lack of deposition by the precursor alone, or a window's upper end, is therefore no sign that it's stable. In the other limit, if its carbon can also become graphite with no barrier, which may be too easy, the precursor alone first goes on depositing at 450 °C in rev-vdW-DF2. Only bare C atoms and chains become graphite, so any other fragments can jam the face, and delay that by over 100 K.", "rev-vdW-DF2": {"outcomes": {"50 to 200 °C": "no growth of W, with solid SiC favoured", "225 to 300 °C": "no growth of W, with solid Si3N4 favoured", "325 to 350 °C": "no growth of W, with solid WSi2 favoured", "375 to 650 °C": "no growth of W, with solid Si favoured"}, "°C": [100, 150, 200, 250, 300, 350, 400], "W in a cycle": [0, 0, 0, 0, 0, 0, 0], "W from the precursor alone, with no sink for its carbon": [0, 0, 0, 0, 0, 0, 0], "W from the precursor alone, if its residues can form solids, and its carbon graphite, with no barrier": [0, 0, 0, 0, 0, 0, 0.022], "C left in broken ligands by its first dose": [12, 12, 11, 10, 10, 9.5, 9.0], "at_400_°C_where_the_cycles_give_no_growth": {"left_on_each_nm2": {"Si*": 17, "C2*": 5.8, "N*": 1.3, "C*": 0.11}, "most_limiting_step": "The face is still slowly filling with C, of which the doses remove less than they bring."}}, "r²SCAN+rVV10": {"outcomes": {"50 to 225 °C": "no growth of W, with solid SiC favoured", "250 to 350 °C": "no growth of W, with solid Si3N4 favoured", "375 to 650 °C": "no growth of W, with solid Si favoured"}, "°C": [100, 150, 200, 250, 300, 350, 400], "W in a cycle": [0, 0, 0, 0, 0, 0, 0], "W from the precursor alone, with no sink for its carbon": [0, 0, 0, 0, 0, 0, 0], "W from the precursor alone, if its residues can form solids, and its carbon graphite, with no barrier": [0, 0, 0, 0, 0, 0, 0], "C left in broken ligands by its first dose": [11, 12, 11, 10, 10, 9.8, 9.5], "at_400_°C_where_the_cycles_give_no_growth": {"left_on_each_nm2": {"Si*": 17, "C2*": 5.0, "N*": 2.3}, "most_limiting_step": "The face is still slowly filling with C, of which the doses remove less than they bring."}}, "optB88-vdW": {"outcomes": {"50 to 75 °C": "no growth of W, with solid SiC favoured", "100 °C": "no growth of W, with solid Si3N4 favoured", "125 to 200 °C": "no growth of W, with solid SiC favoured", "225 to 300 °C": "no growth of W, with solid Si3N4 favoured", "325 to 650 °C": "no growth of W, with solid Si favoured"}, "°C": [100, 150, 200, 250, 300, 350, 400], "W in a cycle": [0, 0, 0, 0, 0, 0, 0], "W from the precursor alone, with no sink for its carbon": [0, 0, 0, 0, 0, 0, 0], "W from the precursor alone, if its residues can form solids, and its carbon graphite, with no barrier": [0, 0, 0, 0, 0, 0, 0.022], "C left in broken ligands by its first dose": [9.0, 12, 11, 10, 9.8, 9.5, 8.8], "at_400_°C_where_the_cycles_give_no_growth": {"left_on_each_nm2": {"Si*": 17, "C2*": 5.7, "N*": 1.4, "C*": 0.16}, "most_limiting_step": "The face is still slowly filling with C, of which the doses remove less than they bring."}}, "RPBE": {"outcomes": {"50 to 650 °C": "no growth of W, with solid WSi2 favoured"}, "°C": [100, 150, 200, 250, 300, 350, 400], "W in a cycle": [0, 0, 0, 0, 0, 0, 0], "W from the precursor alone, with no sink for its carbon": [0, 0, 0, 0, 0, 0, 0], "W from the precursor alone, if its residues can form solids, and its carbon graphite, with no barrier": [0, 0, 0, 0, 0, 0, 0], "C left in broken ligands by its first dose": [1.1, 0.96, 1.1, 2.8, 2.0, 1.3, 0.81], "at_400_°C_where_the_cycles_give_no_growth": {"left_on_each_nm2": {"Si*": 17, "C2*": 2.2, "N*": 1.6, "C*": 0.22}, "most_limiting_step": "The face is still slowly filling with C and N, of which the doses remove less than they bring."}}, "rev-vdW-DF2, if every adsorbate crowds every other": {"50 to 175 °C": "no growth of W, with solid C favoured", "200 to 275 °C": "no growth of W, with solid Si3N4 favoured", "300 to 650 °C": "no growth of W, with solid WSi2 favoured"}}, "one_simulated_cycle": {"about": "Cycle 100 of rev-vdW-DF2's simulation at 400 °C, on each nm². Only the largest amounts are given.", "doses": [{"dose": "W((CH3)3CN)2(N(CH3)2)2", "gases_given_off_less_taken_up": {"H2(g)": 0.018}, "left_after_its_purge": {"Si*": 17, "C2*": 5.8, "N*": 1.3, "C*": 0.1}}, {"dose": "SiH4", "gases_given_off_less_taken_up": {}, "left_after_its_purge": {"Si*": 17, "C2*": 5.8, "N*": 1.3, "C*": 0.11}}], "atoms_still_piling_up_in_each_cycle": {"C": 0.014}}, "simulated_window_up_to_400_°C": {"rev-vdW-DF2": "none", "r²SCAN+rVV10": "none", "optB88-vdW": "none", "RPBE": "none", "agreement": "No functional has one.", "rev-vdW-DF2, if every adsorbate crowds every other": "none"}}